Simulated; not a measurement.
{"formula": "Ca3ZrTa3N8", "space_group": "R-3m", "property": "optical response and colour of a metal", "method": {"name": "r²SCAN", "program": "dft", "known_error": "In our tests on 21 metals, its reflectance near 633 nm missed the measured one by 4 percentage points in the median, but by 19 to 28 in copper, TiN and AuAl₂, and in an earlier test by 38 in VN."}, "notes": ["The spectrum is that of independent particles, without local fields or spin–orbit coupling. The free electrons' damping isn't calculated, but taken as 0.1 eV. The transitions between bands are smeared by 0.1 eV, and their lifetimes, which would smooth peaks and dips, are left out.", "A reflectance is a flat surface's at normal incidence, and the colour is that of its mirror reflection in daylight. They and ε are means over polarisations. The film is free-standing and has that mean ε, and the sunlight is AM1.5G. The sphere is far smaller than the wavelength, and a value for a range is a mean over photon energy.", "The lowest plasmon is taken as the first energy at which ε₁ rises through zero with an ε₂ under 2, or under 5 if that zero is sharp. The strongest peak of energy loss can lie far higher. Over 8 eV ε₁ often grazes zero, so the plasmon can be many eV wide, and another zero could have counted. Its energy hasn't been tested against measurement."], "structure": {"cell": {"a": 6.319, "c": 16.807}, "sites": [["Ca", "9d", 0.5, 0, 0.5], ["Zr", "3a", 0, 0, 0], ["Ta", "9e", 0.5, 0, 0], ["N", "6c", 0, 0, 0.2623], ["N", "18h", 0.1621, 0.8379, 0.6001]], "relaxed_in": "r²SCAN", "starting_structure": "a calculated one from the Alexandria database"}, "values": {"unscreened_plasma_energy_of_free_electrons_eV": 3.13, "least_unscreened_plasma_energy_over_polarisations_eV": 2.89, "polarisation_of_plasmon_and_onset": "across c", "lowest_plasmon_eV": 14.03, "interband_onset_eV": null, "reflectance_percent": {"450 nm": 35, "550 nm": 25, "633 nm": 20, "650 nm": 19}, "permittivity_at_633_nm": {"ε1": 6.8, "ε2": 0.38}, "interband_ε2": {"0.5 eV": 11, "0.75 eV": 2.0, "1 eV": 0.75, "1.25 eV": 1.9, "1.5 eV": 0.38, "2 eV": 0.26, "3 eV": 9.9, "5 eV": 3.4}, "colour_CIELAB": {"L*": 57, "a*": -2, "b*": -13, "C*": 13}, "sunlight_absorbed_by_an_opaque_piece_percent": 69, "daylight_through_a_10_nm_film_percent": 76, "width_of_hyperbolic_range_eV": 0.0, "absorption_of_a_small_sphere_in_water_um2_per_um3": {"400 to 700 nm": 4.2, "700 to 1350 nm": 13}, "mean_interband_ε2_from_800_to_2500_nm": 2.2}, "ground_state": {"method": "r²SCAN", "program": "dft", "energy_above_hull_meV_per_atom": 64, "magnetic_order": "none"}, "notes_on_the_results": {"notes": ["The free electrons' plasma energy is 3.13 eV (3.3 across c and 2.9 along c). The plasmon is given for light polarised across c, where the crystal conducts best. That polarisation's ε₁ first rises through zero at 1.11 eV, but with an ε₂ of 2.3 that is too damped to count as a plasmon. With such a loss a zero counts only if its width is under a fifth of its energy, and this one's width is 0.29 eV, which depends on the assumed damping. The lowest zero that is sharp, or has little loss, is the plasmon at 14.03 eV.", "Up to 8 eV, the mean ε₂ of the transitions between bands has local peaks of 2.1 at 1.2 eV and 11 at 3.2 eV. For light polarised across c, the ε₂ of the transitions between bands is already over 1 at 0.3 eV, the lowest energy that is looked at, so no onset is given. But it falls under 1 higher up. Counting only energies below 5 eV, it stays there longest from 1.34 eV, and that stretch ends at 2.39 eV. A clear window, in which it stays under 1 just above the plasmon, is looked for only where the plasmon lies under 5 eV.", "At 633 nm, depending on the polarisation, it reflects 22% across c and 15% along c, a contrast of 7 points.", "Between 0.5 and 5 eV, a small sphere of it in water absorbs with its most prominent peak at 0.98 eV, where its cross-section for each volume is 57 μm² per μm³ and ε is −3.4 + 1.8i for the polarisation that absorbs most. The sphere's plasmon needs ε₁ near −3.5 and a small ε₂."]}, "run_times": {"this_property": ["r²SCAN single point with independent-particle optics (15 atoms, 7×7×7 k-mesh, 160 bands, k·p interpolation between the k-points): 1.9 min on 4 vCPUs (AMD EPYC)."]}}